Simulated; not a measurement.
{"formula": "Hg2SnSe4", "space_group": "I-4", "property": "surface energy and band edges", "of": {"face": "(0 0 1)", "terminations": ["half a plane of Hg, with 2 Se at 1.31 Å beneath it as cut", "half a plane of Hg, with 2 Se at 1.31 Å beneath it as cut"]}, "method": {"name": "r²SCAN+rVV10 on a slab, with HSE06 for the band edges that are marked so", "program": "dft", "known_error": "In our tests on ten faces, ionisation energies were on average 0.4 eV off in HSE06 and 0.8 in r²SCAN, and up to 1.1 and 1.7 too low (MgO), and seven faces' affinities 0.3 and 0.4 eV off on average, and up to 0.9 and 1.2; the surface energy is untested."}, "notes": ["The cut leaves half of one plane on each side, and a face that ends in a whole plane can have very different values.", "The cut breaks 5.9 Hg–Se (2.68 Å) bonds per nm², for the two new faces together.", "The slab's two sides end in the same planes, but their atoms may lie differently, so its energy and stress are their means, and any pair of numbers has one for each.", "The slab is bare and stoichiometric. A learned potential (PET-OMat) chose its cut and starting positions, from which r²SCAN+rVV10 relaxed it, with its middle held. A reconstruction may have been missed.", "The remaining notes are on the crystal's structure and ground state.", "Without spin–orbit coupling, a narrow gap in r²SCAN+rVV10 of a compound of Sb, Te, Hg or Tl can be too wide as well as too narrow.", "With spin–orbit coupling a gap in r²SCAN+rVV10 is usually too narrow, so it needn't be nearer the real one than the gap without."], "caution": "Some of these results are doubtful; see the notes after them.", "values": {"mean_surface_energy_J_per_m2": 0.35, "ionisation_energy_eV": [5.66, 5.64], "electron_affinity_eV": [5.1, 5.08], "ionisation_energy_hse06_eV": [5.89, 5.87], "electron_affinity_hse06_eV": [4.88, 4.86], "mean_tensile_surface_stress_averaged_over_directions_N_per_m": 0.1, "outer_atoms_move_out_from_slab_middle_A": [{"Hg": -1.16}, {"Hg": -1.17}]}, "structure": {"cell": {"a": 5.821, "c": 11.62}, "sites": [["Hg", "2a", 0, 0, 0], ["Hg", "2c", 0, 0.5, 0.25], ["Sn", "2b", 0, 0, 0.5], ["Se", "8g", 0.2069, 0.2734, 0.637]], "relaxed_in": "r²SCAN+rVV10", "starting_structure": "a measured one from the Crystallography Open Database", "slab": {"atoms": 56, "thickness_A": 23.2, "surface_cell": {"a": 5.82, "b": 11.64, "gamma": 90.0}}}, "ground_state": {"method": "r²SCAN+rVV10", "program": "dft", "energy_above_hull_meV_per_atom": 12, "magnetic_order": "none"}, "notes_on_the_results": {"notes": ["Relaxing moves Hg atoms by up to 1.2 Å, so the values are of a face that has rearranged, and may no longer end as it was cut.", "The values leave out spin–orbit coupling, which takes the crystal's gap from 0.56 to 0.45 eV, and can move both band edges."]}, "run_times": {"this_property": ["The learned potential PET-OMat, first guess at the structure, which DFT may not use (7 atoms): 11 s on 4 vCPUs (AMD EPYC).", "The learned potential PET-OMat, screening and relaxations of candidate slabs, 5 runs (at most 128 atoms): from 60 s (1 face) to 8.6 min (14 faces) on 16 vCPUs (AMD EPYC), summing to 15 min.", "r²SCAN+rVV10 single point, 32 runs: from 21 s (14 atoms, 90 k-points) to 6.3 min (84 atoms, 32 k-points, cell with vacuum) on 16 vCPUs (AMD EPYC), summing to 64 min.", "r²SCAN+rVV10 single point, 3 runs (7 atoms): from 22 s (165 k-points) to 33 s (176 k-points) on 4 vCPUs (AMD EPYC), summing to 82 s.", "r²SCAN+rVV10 relaxation in a fixed cell, 5 runs (8 k-points, cell with vacuum): from 73 s (42 atoms, 6 steps) to 6.0 min (56 atoms, 15 steps) on 16 vCPUs (AMD EPYC), summing to 18 min.", "r²SCAN+rVV10 single point with band energies, 2 runs (cell with vacuum): 3.2 min (56 atoms, 15 k-points, bands at 22 k-points) and 6.1 min (84 atoms, 12 k-points, bands at 17 k-points) on 16 vCPUs (AMD EPYC).", "r²SCAN+rVV10 single point with band energies, 2 runs (7 atoms, bands at 1 k-point): 10 s (75 k-points) and 11 s (5×5×5 k-mesh) on 4 vCPUs (AMD EPYC).", "HSE06 single point with band energies (7 atoms, 75 k-points, bands at 2 k-points): 21 s on 16 vCPUs (AMD EPYC).", "HSE06 single point, 2 runs (6 k-points, cell with vacuum): 4.3 min (42 atoms) and 12 min (56 atoms) on 16 vCPUs (AMD EPYC).", "Together these used 33 vCPU-hours.", "These runs were for 9 cuts of its faces together."]}}